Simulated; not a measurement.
{"formula": "KNpTiO5", "space_group": "C2/c", "property": "relaxed structure and formation energy", "method": {"name": "r²SCAN", "program": "dft", "known_error": "On compounds of Pa to Cm in our tests, with or without rVV10, it missed over 50 measured formation enthalpies by 0.07 to 0.08 eV per atom and 147 volumes by 2.2% on average."}, "notes": ["A learned potential took the relaxation's first steps, and DFT finished it. No distortion of lower symmetry was looked for, except any that an order of spins or orbitals brings, so the crystal may be unstable against one.", "The values with spin–orbit coupling rest on a further run, with no atom moved and the spins started along c. All the others leave it out. With Pa to Cm we haven't tested the coupling's effect on the formation energy against measurement, and it can differ much between functionals and between programs.", "The hull is built from a list of measured and predicted phases of these elements, in the same method. Most of those were relaxed by a learned potential and then loosely by DFT, which in a few left the potential's cell as it was.", "In our tests the cohesive energies of 22 transition metals missed by 0.4 eV per atom on average, and a compound carries its elements' errors in proportion.", "In our tests the cohesive energies of Th to Cm missed by up to 1 eV per atom.", "A label such as O1 counts that element's sites, in the structure's order.", "The formation energy is relative to bcc K, α-Np, ω-Ti (lower in r²SCAN than its usual form) and O₂ molecules.", "Our list of phases has no other structure of this formula, so none was compared.", "A partly filled 5f shell has several states in r²SCAN, and a calculation can end in one that is up to 0.1 eV per atom above the lowest, with another gap and another ranking of the magnetic orders.", "The moments on neptunium are the spins alone, without the orbital moment, which opposes the spin and is usually as large or larger. The real moments on neptunium, and their order, may be quite different, or they may vanish.", "Neptunium has no stable isotope, so this crystal is radioactive.", "With spin–orbit coupling a gap in r²SCAN is usually too narrow, so it needn't be nearer the real one than the gap without.", "r²SCAN can choose the wrong magnetic order, or give one to a crystal that really has none."], "caution": "Some of these results are doubtful; see the notes after them.", "structure": {"cell": {"a": 7.463, "b": 9.729, "c": 7.929, "beta": 115.11}, "sites": [["K", "4e", 0, 0.3348, 0.25], ["Np", "4a", 0, 0, 0], ["Ti", "4e", 0, 0.6895, 0.25], ["O", "4e", 0, 0.0643, 0.25], ["O", "8f", 0.0911, 0.2, 0.6123], ["O", "8f", 0.1923, 0.4232, 0.9005]], "relaxed_in": "r²SCAN", "before_relaxation": {"source": "a calculated one from the Alexandria database", "space_group": "C2/c", "cell": {"a": 7.51, "b": 9.813, "c": 8.007, "beta": 115.27}, "sites": [["K", "4e", 0, 0.3311, 0.25], ["Np", "4a", 0, 0, 0], ["Ti", "4e", 0, 0.6872, 0.25], ["O", "4e", 0, 0.0611, 0.25], ["O", "8f", 0.0853, 0.204, 0.6094], ["O", "8f", 0.1971, 0.4279, 0.8961]]}}, "values": {"formation_energy_eV_per_atom": -3.084, "energy_above_hull_meV_per_atom": 67, "cohesive_energy_eV_per_atom": 6.1, "band_gap_eV": 0.78, "gap_is_direct": false, "least_direct_gap_eV": 0.8, "density_g_per_cm3": 5.15, "volume_Å3_per_atom": 16.29, "magnetic_order": "ferromagnetic", "kind_of_order_is_decided_in_this_method": false, "net_moment_μB_per_formula_unit": 2.0, "formation_energy_with_spin_orbit_eV_per_atom": -3.104, "band_gap_with_spin_orbit_eV": 0.61, "dimensions_of_bonding": 3, "is_polar": false, "nearest_neighbours_Å": {"Ti–O": 1.8, "Np–O": 2.08, "K–O": 2.63}, "neighbours": {"K": "7 O at 2.63 to 2.96 Å", "Np": "6 O (2 at 2.08, 2 at 2.13 and 2 at 2.22 Å) [NpO₆ octahedron, angles 87 to 93°]", "Ti": "4 O (2 at 1.80 and 2 at 1.85 Å) [TiO₄ tetrahedron]", "O1": "2 Np at 2.08 Å (145° apart) and 1 K at 2.63 Å", "O2": "1 Ti at 1.85 Å, 1 Np at 2.13 Å and 2 K at 2.79 and 2.96 Å", "O3": "1 Ti at 1.80 Å, 1 Np at 2.22 Å and 1 K at 2.75 Å"}, "shortest_distances_of_other_pairs_Å": {"K–Ti": 3.45, "Np–Ti": 3.61, "K–Np": 3.76, "Np–Np": 3.96}, "lowest_mixture_of_other_formulas": [{"formula": "K2Ti6O13", "space_group": "C2/m", "share_of_atoms": 0.438, "formation_energy_eV_per_atom": -3.199, "structure_is_from": "the Materials Project"}, {"formula": "K2Np2O7", "space_group": "Imma", "share_of_atoms": 0.229, "formation_energy_eV_per_atom": -2.895, "structure_is_from": "Alexandria"}, {"formula": "NpO2", "space_group": "Fm-3m", "share_of_atoms": 0.188, "formation_energy_eV_per_atom": -3.689, "structure_is_from": "the Materials Project"}, {"formula": "K2NpO4", "space_group": "I4/mmm", "share_of_atoms": 0.146, "formation_energy_eV_per_atom": -2.722, "structure_is_from": "the Materials Project"}], "energy_above_that_mixture_meV_per_atom": 67}, "notes_on_the_results": {"notes": ["Through its 6 O, Np shares corners with 2 Np (Np–O–Np 145°) and 4 Ti. Through its 4 O, Ti shares corners with 4 Np. That count leaves out K.", "The magnetic order is undecided, since the lowest states are too close to rank with confidence.", "The gap depends on the order: in r²SCAN and on the same k-points, another state, with opposed spins and no net moment, has a gap that is 0.11 eV wider.", "The band gap is indirect, from a point near k = (0.19, 0, −0.32) to Γ. At their nearest, the two edges' k-points lie 0.26 Å⁻¹ apart. Both edges of the gap belong to the majority spin. The least direct gap within one spin lies at Γ. r²SCAN puts the filled 5f levels of neptunium too high and the empty ones too low, so the real gap may be much wider than r²SCAN's, as it was by 1.5 to 2 eV in our tests of three dioxides. Here k is in the reciprocal axes of the conventional cell."]}, "run_times": {"relaxation_and_ground_state": ["The learned potential PET-OMat, first guess at the structure, which DFT may not use (16 atoms): 8 s on 4 vCPUs (AMD EPYC).", "r²SCAN single point, 2 runs (16 atoms): 22 s (84 k-points, light settings) and 79 s (36 k-points, spin-polarised) on 4 vCPUs (Intel Xeon).", "r²SCAN single point, 29 runs (spin-polarised): from 23 s (16 atoms, 84 k-points, light settings) to 11 min (64 atoms, 24 k-points, light settings) on 16 vCPUs, summing to 67 min.", "r²SCAN relaxation (16 atoms, 84 k-points, spin-polarised, 9 steps): 3.0 min on 16 vCPUs (Intel Xeon).", "r²SCAN single point with band energies, 3 runs (16 atoms, spin-polarised): from 19 s (48 k-points, bands at 17 k-points) to 1.9 min (192 k-points, bands at 178 k-points) on 16 vCPUs, summing to 3.7 min.", "r²SCAN+SOC single point with band energies, 2 runs (16 atoms, 48 k-points): 3.2 min (bands at 17 k-points) and 10 min (with a search for the band edges over many further k-points) on 16 vCPUs (Intel Xeon).", "Together these used 23 vCPU-hours."]}}